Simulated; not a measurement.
{"formula": "Tl2O", "space_group": "R-3m", "property": "relaxed structure and ground state", "method": {"name": "vdW-DF-cx", "program": "VASP 6.6.1", "in_general": "The crystal is relaxed with density functional theory in VASP, a plane-wave PAW code, using vdW-DF-cx, a nonlocal van der Waals functional, with spin. DFT starts from a learned potential's guess (PET-MAD or PET-OMat) where that lies near the starting structure, and from the starting structure too where the guess goes far. A few collinear magnetic orders are tried wherever a moment survives, and the relaxation keeps the starting symmetry unless such an order lowers it. All this is at 0 K, for perfectly ordered crystals, without zero-point energy, spin–orbit coupling or a Hubbard U. VASP gives the energies, forces and stresses, and our own optimiser moves the atoms and the cell, with the stress corrected for the finite cutoff.", "caveats": ["Spin–orbit coupling, which is left out, may narrow or close this gap. In our tests on 202 insulators with thallium, pooled over methods from PBE and r²SCAN to hybrids and G₀W₀, it took 0.15 eV off the gap in the median, and up to 1.0."]}, "values": {"volume_Å3_per_atom": 22.49, "density_g_per_cm3": 10.45, "formation_energy_eV_per_atom": -0.602, "band_gap_eV": 0.44, "least_direct_gap_eV": 0.54, "magnetic_order": "none"}, "structure": {"cell": {"a": 3.519, "c": 37.755}, "sites": [["Tl", "6c", 0, 0, 0.1231], ["Tl", "6c", 0, 0, 0.2903], ["O", "6c", 0, 0, 0.4165]], "relaxed_in": "vdW-DF-cx", "starting_structure": "a measured one from the Crystallography Open Database", "before_relaxation": {"space_group": "R-3m", "cell": {"a": 3.516, "c": 37.84}, "sites": [["Tl", "6c", 0, 0, 0.123], ["Tl", "6c", 0, 0, 0.29], ["O", "6c", 0, 0, 0.417]]}}, "measured": ["Measured at an unlisted temperature: a = 3.516 Å and c = 37.840 Å (Sabrowsky, Zeitschrift für anorganische und allgemeine Chemie 381, 266, 1971; COD 1528007). The relaxed volume is 0.1% smaller. In the measured cell, the relaxed fractional coordinates put every atom within 0.02 Å of its measured place."], "notes_on_the_results": {"notes": ["Relaxed Tl₂O: space group R-3m, 6 atoms in the primitive cell, 22.49 Å³ per atom, 10.45 g/cm³", "Neighbours: Tl1 has 3 O at 2.53 Å [TlO₃ trigonal pyramid]. Tl2 has 3 O at 2.53 Å [TlO₃ trigonal pyramid]. O has 6 Tl at 2.53 Å [OTl₆ octahedron]. The shortest Tl–Tl distance is 3.52 Å.", "The strongest bonds, judged by their lengths, form layers, and the shortest contact between those is Tl–Tl at 3.83 Å.", "Formation energy: −0.602 eV per atom, from hcp Tl (space group P6_3/mmc) and O₂ molecules.", "Magnetism: no moments survive from a start with parallel spins.", "Band gap (vdW-DF-cx): 0.44 eV, indirect, from Γ to the zone-boundary point k = (0.5, 0, 0.5). The least direct gap is 0.54 eV, at Γ. Spin–orbit coupling, which is left out, may narrow or close this gap. In our tests on 202 insulators with thallium, pooled over methods from PBE and r²SCAN to hybrids and G₀W₀, it took 0.15 eV off the gap in the median, and up to 1.0. Here k is in the reciprocal axes of the conventional cell."]}, "run_times": {"this_calculation": ["VASP, vdW-DF-cx single point (6 atoms, 49 k-points, spin-polarised, light settings): 41 s on 16 vCPUs (AMD EPYC).", "The learned potential PET-OMat, finite-difference Hessian to precondition DFT's relaxation, 2 runs (6 atoms): 11 to 17 s each on 4 vCPUs (AMD EPYC).", "VASP, vdW-DF-cx relaxation, 2 runs (6 atoms): 1.8 min (169 k-points, 3 steps) and 2.1 min (100 k-points, 5 steps) on 16 vCPUs (AMD EPYC).", "VASP, vdW-DF-cx single point with band energies (6 atoms, 169 k-points, bands at 162 k-points): 64 s on 16 vCPUs (AMD EPYC).", "Together these used 91 vCPU-minutes."]}}